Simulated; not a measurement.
{"formula": "LuCoC", "space_group": "P4_2/mmc", "property": "magnetocrystalline anisotropy and orbital moments", "method": {"name": "r²SCAN with spin–orbit coupling, in the projected form, by second variation, summed by tetrahedra, without the spins' canting", "program": "dft", "known_error": "On 20 ferromagnetic metals in our tests, given their measured structures and orders, it had the measured easy direction for 16 and the anisotropy constant within a factor of two for 10, but another order can reverse its sign. r²SCAN has no unique form for spins that can tilt. On 60 random magnets with small cells, in the DFT code but with smearing, older PAW data and coarser k-meshes, the spin–orbit part in its multicollinear form, which we trust less, differed from the projected form's by a median of 21%, and had the other sign for 6."}, "notes": ["In the calculated order, spins are opposed in half of the Co–Co pairs at 3.30 Å and in half at 3.60 Å. The real crystal's pattern can be another.", "The anisotropy is for 0 K, and includes the dipolar energy. We haven't tested the orbital moments against measurements.", "The remaining notes are on the crystal's structure and ground state.", "r²SCAN can give a metal moments that are too large, or that the real one lacks, and can choose the wrong order."], "structure": {"cell": {"a": 3.598, "c": 6.606}, "sites": [["Lu", "2e", 0, 0, 0.25], ["Co", "2b", 0.5, 0.5, 0], ["C", "2c", 0, 0.5, 0]], "relaxed_in": "r²SCAN", "starting_structure": "a calculated one from the Materials Project"}, "values": {"anisotropy_constant_MJ_per_m3": -0.13, "anisotropy_energy_meV_per_magnetic_atom": -0.034, "easy_plane_at_right_angles_to": "c", "direction_is_clear_of_the_k_point_error": true, "orbital_moments_μB": {"spins along c": {"Co": 0.066}, "spins along a": {"Co": 0.074}}}, "ground_state": {"method": "r²SCAN", "program": "dft", "energy_above_hull_meV_per_atom": 0, "magnetic_order": "antiferromagnetic"}, "notes_on_the_results": {"notes": ["Spin–orbit coupling is added to the collinear state by second variation. In r²SCAN the spin moments within atomic spheres are Co ±1.33 μB.", "The spins lie in the plane at right angles to c. Along c they cost 0.0342 meV per magnetic atom more, so K = −0.128 MJ/m³, to within about 0.008 from the k-points and how they are summed.", "In meV per magnetic atom, the energy along a less that along c is made of −0.0365 from spin–orbit coupling in second variation with smearing, +0.0003 from removing the smearing and +0.0020 from the dipolar fields between the atoms (without a sample's shape). Half the change in each element's spin–orbit energy is Lu +0.0004, Co −0.0375, C +0.0026. That splits what two elements cause together equally between them, and would add up to the first part if second order were exact.", "Orbital moments are means over a site's atoms, projected on orthogonalised (Löwdin) atomic orbitals, in second variation, and positive where parallel to the atom's spin.", "The dipolar part is summed over the spin density of the run without spin–orbit coupling. It leaves out each atom's field on itself, taking an atom to be all the points that lie nearest to it. With touching spheres as the atoms, it would be +0.0040 meV per magnetic atom, in place of +0.0020.", "In its projected form, r²SCAN sees the spin density only along the direction that is being tested, so a tilt of the spins away from that direction has no exchange field. Symmetry lets the spins cant when they lie along some of these directions. The projected form leaves out the energy of that canting, which can exceed the whole anisotropy, and reverse its sign.", "The finest k-mesh has 1,176 points. The directions' energies are summed on it by tetrahedra, which have no smearing but converge more slowly with the k-mesh. The density, the spin and orbital moments and the elements' shares have a Gaussian smearing of 0.1 eV. The PAW data and the cutoff, of 561 eV, are the defaults of the DFT code."]}, "run_times": {"this_property": ["r²SCAN single point (24 atoms, 147 k-points, spin-polarised): 1.7 min on 8 vCPUs (Intel Xeon).", "NumPy and SciPy, dipolar sum over the spin density: 9 s on 8 vCPUs (Intel Xeon).", "r²SCAN single point with force-theorem magnetic anisotropy, continued from the converged state (24 atoms, 147 k-points, 1,176-point k-mesh for the non-self-consistent bands, spin-polarised): 7.0 min on 8 vCPUs (Intel Xeon).", "Together these used 71 vCPU-minutes."]}}